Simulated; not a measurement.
{"formula": "Sc3Mg2Co", "space_group": "Cmmm", "property": "magnetic ordering temperature, exchange couplings and magnons", "method": {"name": "r²SCAN linear response, with a classical Monte Carlo", "program": "The DFT code and UppASD 6.0.2"}, "notes": ["The spins are turned slightly, with all the electrons free to relax, and the energy is mapped on E = −Σ J e·e over pairs of unit vectors, so a positive J favours parallel spins.", "The model leaves out anisotropy, which can hold a collinear order against a small gain.", "The Curie–Weiss temperature is much rougher than an ordering temperature, and can have the wrong sign where couplings compete.", "A coupling's neighbours are the number of such pairs that an atom of its first site has, on average.", "An element's sites are numbered as they come in the structure.", "The remaining notes are on the crystal's structure and ground state.", "r²SCAN puts the magnetic metals Cr, Fe and Co too low in energy beside many of their compounds, so one that has been made can seem unstable, most of all where that element is among its competing phases."], "caution": "Some of these results are doubtful; see the notes after them.", "values": {"neel_temperature_K": null, "mean_field_temperature_K": null, "curie_weiss_temperature_K": 131, "model_keeps_the_order": false, "magnon_bandwidth_meV": null, "mean_spins_by_hirshfeld_partitioning_μB": {"Co": 0.58}, "chief_couplings": [{"pair": "Co–Co", "distance_Å": 3.3, "neighbours": 2, "spins": "parallel", "J_meV": 12.2}, {"pair": "Co–Co", "distance_Å": 4.99, "neighbours": 2, "spins": "parallel", "J_meV": 3.5}, {"pair": "Co–Co", "distance_Å": 5.99, "neighbours": 4, "spins": "parallel", "J_meV": 1.0}, {"pair": "Co–Co", "distance_Å": 6.6, "neighbours": 2, "spins": "parallel", "J_meV": 2.2}, {"pair": "Co–Co", "distance_Å": 8.28, "neighbours": 4, "spins": "parallel", "J_meV": -1.4}, {"pair": "Co–Co", "distance_Å": 8.98, "neighbours": 8, "spins": "opposed", "J_meV": 0.35}]}, "structure": {"cell": {"a": 4.992, "b": 15.946, "c": 3.302}, "sites": [["Sc", "2a", 0, 0, 0], ["Sc", "4j", 0, 0.3815, 0.5], ["Mg", "4i", 0, 0.1983, 0], ["Co", "2b", 0.5, 0, 0]], "relaxed_in": "r²SCAN", "starting_structure": "a calculated one from the Alexandria database"}, "ground_state": {"method": "r²SCAN", "program": "dft", "energy_above_hull_meV_per_atom": 147, "magnetic_order": "antiferromagnetic", "kind_of_order_is_decided_in_this_method": false}, "notes_on_the_results": {"notes": ["In this calculation it is a metal. The moments on Sc1 (0.13 μB) and Sc2 (0.24 μB) count as induced, and not as spins. Induced moments are by Hirshfeld's partitioning. The spins of Co are given the atoms' own moments, by Hirshfeld's partitioning, since the DFT code's figure for the moment that turns with each is much smaller, or of the other sign. The magnons depend on that choice, and are rough.", "All of one atom's couplings add up to: Co +35.4 meV. In such a sum each counts as positive where it favours this order. The model fades them out between 12 and 24 Å, and each sum is of the faded ones, though the chief couplings are given whole. In the model, parallel spins lie 0.71 meV per spin above this order, with the structure held.", "Cooled in UppASD, the model ends in a spiral or canted state, 0.27 meV per spin below this order. That gain is 1.5% of the cooled state's energy. In that state the Co–Co pairs at 11.43 Å that are opposed in this order have a mean cosine of −0.31, and the Co–Co pairs at 12.78 Å that are opposed in this order have a mean cosine of −0.31.", "In a classical Monte Carlo (UppASD) the cooled state orders at 66 K, against 139 K in mean field. Since that state isn't the collinear order that was calculated, neither of its temperatures is given as a value. Couplings from small turns may not hold so far from the calculated order, so they suggest only that turning some spins would lower it. Moments this small change their size as they turn, which the model leaves out, so the temperatures may be wrong by a factor of two or more.", "The response is on a k-mesh of 486 points, with a smearing of 0.1 eV.", "A metal's distant couplings converge slowly. In our test on 142 metals of up to 16 atoms, by the force theorem, a k-mesh 1.5 times as fine, with the couplings faded out by 36 Å, changed the mean-field temperature by a median 1%. It changed those stiffnesses and magnon speeds that we would give as values by a median 3%, and one in ten by over 14%, and it reversed the order's stability against small turns in 9 of the metals.", "The remaining notes are on the crystal's structure and ground state.", "The magnetic order is undecided, since the lowest states are too close to rank with confidence. DFT often gives a metal weak moments that the real one lacks, so this one's may not be real."]}, "run_times": {"this_property": ["r²SCAN single point (12 atoms, 60 k-points, spin-polarised, light settings): 21 s on 4 vCPUs (Intel Xeon).", "r²SCAN single point with exchange couplings (12 atoms, 486 k-points, spin-polarised): 28 min on 16 vCPUs (Intel Xeon).", "UppASD, classical Heisenberg Monte Carlo temperature scan with the model's ground state (2 spins and 420 couplings per cell, supercells of some thousands of spins): 7.5 min on 2 vCPUs (AMD EPYC).", "Together these used 7.7 vCPU-hours."]}}